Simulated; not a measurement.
{"fragment": "N2", "formula": "N2", "face": "Ru(0001)", "about": "Part of a network of reactions for the thermal atomic layer deposition of Ru on itself. The slab was cut from the crystal at rev-vdW-DF2's lattice (a = 2.711, c = 4.276 Å), and is 6.4 Å thick, with its lowest 50% of atoms held. In rev-vdW-DF2's tests of this slab with Cl, CO and an adatom, a finer k-mesh than the energies' moved an energy of adsorption by up to 0.01 eV (0.5%), a wider cell (where the site was the same) by 0.01 eV (0.6%), and more held layers by 0.07 eV (3.3%), where the percentages are of those energies' mean size.", "method": "Plane-wave PAW DFT. rev-vdW-DF2 made the structures and vibrations, from starts that learned potentials proposed, and r²SCAN+rVV10, optB88-vdW and RPBE are single points on those structures. optB88-vdW is close kin to rev-vdW-DF2, so their agreement shows little, and RPBE has no dispersion, so it binds large fragments too weakly. A star marks what is adsorbed. Each fragment is alone in its cell on a clean face, where a film that grows is crowded and rough. Energies are electronic, with no zero-point energy unless they say so. The slab is Ru64, with its lowest 32 atoms held, in a cell of 1.02 nm² by 22.5 Å, with a dipole correction. Its k-mesh is 2×2 shifted for structures and 3×3 shifted for energies, which are extrapolated from a Gaussian smearing of 0.2 eV. Each energy had a search for lower electronic states. rev-vdW-DF2's also tested for a magnet, and the other methods have spin only where it found one. Free molecules and solids were relaxed in rev-vdW-DF2 too, in cells and meshes of their own, and each method has one cutoff for them and the slab. Atoms count as bonded within 1.22 times the sum of their covalent radii plus 0.1 Å, and hollows of different stacking aren't told apart. Wavenumbers are with the slab held still, so by the reduced mass the stretch of a bond to one of its atoms is too low, by up to about half where that atom is much the lighter.", "search": "The learned potential PET-MAD relaxed 40 starts, which were made by docking it at random sites. It then tried 16 changes to the lowest. Another learned potential relaxed 48 more starts. DFT relaxed 2 of the proposed structures.", "known_errors": ["Against 9 binding energies of H, O and small molecules on Ru, Rh and Ir, derived from measurements, the mean absolute error was 0.33 eV (29% of the mean size) in rev-vdW-DF2, 0.49 (43%) in r²SCAN+rVV10, 0.33 (29%) in optB88-vdW and 0.29 (25%) in RPBE. In rev-vdW-DF2, all of them were too strong. RPBE's error is mostly that of NH₃ and two alkanes, which it binds too weakly or not at all. In rev-vdW-DF2, 7 differences between them of over 0.2 eV (0.61 on average) were 25% off, and 100% had the right sign. So rev-vdW-DF2 missed our pass mark (0.2 eV and 25%, with differences under 50% off and 85% right in sign). Trends between faces are barely tested. No measured case had a halogen, a precursor or a large ligand, or was on Mo or a compound.", "A random 75 early fragments were searched again, about three times as hard and from another seed. In rev-vdW-DF2 that found a state over 0.1 eV lower (3% of a mean formation energy) in 6 of them, by at most 0.8 eV. The larger ones among them had had about 50 to 65 starts on PET-MAD, where later ones have 112."], "adsorption_energy_eV": {"reaction": "N2(g) → N2*", "rev-vdW-DF2": -0.74, "r²SCAN+rVV10": -0.84, "optB88-vdW": -0.73, "RPBE": -0.31, "range": "0.53 eV, 81% of their mean size (0.11 eV without RPBE)", "signs": "agree"}, "formation_energy_eV": {"reaction": "2 NH3(g) → N2* + 3 H2(g)", "rev-vdW-DF2": 0.95, "r²SCAN+rVV10": 1.15, "optB88-vdW": 0.82, "RPBE": 1.3, "range": "0.48 eV, 45% of their mean size (0.33 eV without RPBE)", "signs": "agree"}, "desorption": {"about": "Whole, by detailed balance with an ideal gas, assuming that every collision sticks with no barrier, on 15 sites a nm². It may react sooner. The adsorbate's atoms vibrate harmonically on a rigid slab, with imaginary modes and those under 50 cm⁻¹ raised to that, which understates the entropy of what is loosely bound.", "°C": [200, 300, 400], "rev-vdW-DF2_zero_point_change_on_adsorbing_eV": 0.06, "free_energy_of_adsorption_at_10_Pa_eV": {"rev-vdW-DF2": [0.36, 0.58, 0.8], "r²SCAN+rVV10": [0.26, 0.48, 0.7], "optB88-vdW": [0.37, 0.59, 0.81], "RPBE": [0.79, 1.01, 1.23]}, "log10_rate_constant_per_s": {"rev-vdW-DF2": [8.0, 9.3, 10.1], "r²SCAN+rVV10": [7.0, 8.4, 9.3], "optB88-vdW": [8.1, 9.3, 10.2], "RPBE": [12.6, 13.1, 13.3], "range": [5.6, 4.7, 4.0], "range_without_RPBE": [1.1, 0.9, 0.9]}}, "in_rev-vdW-DF2": {"bonded": "N to 1 Ru", "bonds_to_the_slab_Å": {"N2–Ru(s)": [1.98]}, "own_bonds_Å": {"N1–N2": 1.12}, "bader_charge_e": -0.23, "bader_charges_e": {"N1": 0.05, "N2": -0.28}, "work_function_eV": {"clean": 5.3, "with_it": 5.33}, "d_band_centre_of_the_bonded_atoms_when_clean_eV": -1.46, "largest_move_of_a_slab_atom_Å": 0.11, "wavenumbers_cm-1": "65 65 331 344 346 2135", "structure_Å": "N1 0.00 0.00 3.20; N2 0.00 0.00 2.08; Ru(s) 0.00 0.00 0.11"}, "run_times": ["a search for a fragment's poses with the learned potential PET-MAD (66 atoms): 91 s on 16 vCPUs (AMD EPYC).", "relaxations with a learned potential, and not DFT (66 atoms): 4 s on one shared H100.", "rev-vdW-DF2 relaxation of a slab, 3 runs (64 to 66 atoms): 29 to 115 s each on 16 vCPUs (AMD EPYC).", "rev-vdW-DF2 single point on a slab, with a search for lower electronic states, 3 runs (64 to 66 atoms): 16 to 310 s each on 16 vCPUs (AMD EPYC).", "r²SCAN+rVV10 single point on a slab, with a search for lower electronic states, 2 runs (64 to 66 atoms): 109 to 130 s each on 16 vCPUs (AMD EPYC).", "optB88-vdW single point on a slab, with a search for lower electronic states, 2 runs (64 to 66 atoms): 32 to 35 s each on 16 vCPUs (AMD EPYC).", "RPBE single point on a slab, with a search for lower electronic states, 2 runs (64 to 66 atoms): 24 to 26 s each on 16 vCPUs (AMD EPYC).", "rev-vdW-DF2 force constants of an adsorbate by finite differences in the DFT code (66 atoms): 124 s on 16 vCPUs (AMD EPYC)."]}